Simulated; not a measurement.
{"formula": "LiInTe2", "space_group": "I-42d", "property": "relaxed structure and ground state", "method": {"name": "PBE", "program": "VASP 6.6.1", "in_general": "The crystal is relaxed with density functional theory in VASP, a plane-wave PAW code, using PBE, a GGA functional, with spin. DFT starts from a learned potential's guess (PET-MAD or PET-OMat) where that lies near the starting structure, and from the starting structure too where the guess goes far. A few collinear magnetic orders are tried wherever a moment survives, and the relaxation keeps the starting symmetry unless such an order lowers it. All this is at 0 K, for perfectly ordered crystals, without zero-point energy, spin–orbit coupling, a Hubbard U or long-range dispersion forces. VASP gives the energies, forces and stresses, and our own optimiser moves the atoms and the cell, with the stress corrected for the finite cutoff.", "caveats": ["Spin–orbit coupling, which is left out, may narrow this gap. In our tests on 257 tellurides, pooled over methods from PBE and r²SCAN to hybrids and G₀W₀, it took 0.2 eV off the gap in the median, and up to 0.6."]}, "values": {"volume_Å3_per_atom": 34.39, "density_g_per_cm3": 4.55, "formation_energy_eV_per_atom": -0.634, "band_gap_eV": 1.38, "least_direct_gap_eV": 1.38, "magnetic_order": "none"}, "structure": {"cell": {"a": 6.552, "c": 12.821}, "sites": [["Li", "4a", 0, 0, 0], ["In", "4b", 0, 0, 0.5], ["Te", "8d", 0.2447, 0.25, 0.125]], "relaxed_in": "PBE", "starting_structure": "a calculated one from the Materials Project", "before_relaxation": {"space_group": "I-42d", "cell": {"a": 6.487, "c": 12.648}, "sites": [["Li", "4a", 0, 0, 0], ["In", "4b", 0, 0, 0.5], ["Te", "8d", 0.2435, 0.25, 0.125]]}}, "notes_on_the_results": {"notes": ["Relaxed LiInTe₂: space group I-42d, 8 atoms in the primitive cell, 34.39 Å³ per atom, 4.55 g/cm³", "Neighbours: Li has 4 Te at 2.80 Å [LiTe₄ tetrahedron]. In has 4 Te at 2.84 Å [InTe₄ tetrahedron]. Te has 2 Li at 2.80 Å and 2 In at 2.84 Å.", "Formation energy: −0.634 eV per atom, from bcc Li (space group Im-3m), tetragonal In (space group I4/mmm) and trigonal Te (space group P3_121).", "Magnetism: no moments survive from a start with parallel spins.", "Band gap (PBE): 1.38 eV, direct, at Γ. Spin–orbit coupling, which is left out, may narrow this gap. In our tests on 257 tellurides, pooled over methods from PBE and r²SCAN to hybrids and G₀W₀, it took 0.2 eV off the gap in the median, and up to 0.6."]}, "run_times": {"this_calculation": ["VASP, PBE single point, 2 runs (8 atoms): 21 s (75 k-points) and 26 s (16 k-points, spin-polarised, light settings) on 16 vCPUs (AMD EPYC).", "The learned potential PET-OMat, finite-difference Hessian to precondition DFT's relaxation (8 atoms): 16 s on 4 vCPUs (Intel Xeon).", "VASP, PBE relaxation (8 atoms, 16 k-points, 3 steps): 49 s on 16 vCPUs (AMD EPYC).", "VASP, PBE single point with band energies (8 atoms, 32 k-points, bands at 42 k-points): 3.1 min on 16 vCPUs (AMD EPYC).", "Together these used 77 vCPU-minutes."]}}